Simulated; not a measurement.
{"formula": "Al7BN8", "space_group": "Cm", "property": "a dopant's or impurity's charge states, levels and formation energy", "of": {"defect": "K on Al's site", "site": ["Al", "4b", 0.3422, 0.2447, 0.1726]}, "series": ["Guests on Al's site in Al7BN8 (Cm)", "K on Al's site in different crystals"], "results": {"r²SCAN": {"method": {"name": "r²SCAN supercell at one k-point, searched from several starting structures in PBEsol, corrected for its size, and set against HSE06's band edges, with the energies of the states that are stable or nearly so from a larger supercell of 240 atoms", "program": "VASP 6.6.1 for the supercells and the alignment of the band edges, and our DFT code for the host's permittivities, gap in HSE06 and competing phases, with our own scripts for the search, the relaxations and the size correction", "known_error": "As it's run here, against 16 measured levels of s and p elements on a site (12 in Si or Ge), this method was 0.09 eV off on average, or 7% of the gap (34% at worst), where guessing mid-gap is 31% off. That passed our mark. It gave no value for 2 more. The tests of the method as it's run here weren't blind: the calculation, and our rules for which values count, were refined after results on those cases had been seen, though nothing was fitted to them. Localised holes have come out as much as 0.8 eV too deep, which for Zn in Ga₂O₃ was 108% of the measured depth. Formation energies were checked only for 8 interstitial 3d metals in Si, and were 0.43 eV (16%) from measured ones on average, and mostly too low.", "formation_energies": "They are VASP's, all lowered by 0.08 eV, which is our DFT code's difference from it on single points at a charge of −2, each with its own elements. That is because VASP's PAW files here are lighter."}, "values": {"host_band_gap_in_HSE06_eV": 5.08, "stable_charges": null, "transition_levels": [{"charges": "0/-1", "above_valence_band_eV": null, "below_conduction_band_eV": null}, {"charges": "-1/-2", "rests_on": "the carrier's orbital in the distorted cell without it, which avoids self-interaction", "above_valence_band_eV": 2.39, "below_conduction_band_eV": 2.69, "kind": "hole localised at the defect"}], "formation_energy_with_fermi_level_at_valence_band_top_eV": {"0": null, "-1": 7.63, "-2": 10.02}, "formation_energy_with_fermi_level_in_mid_gap_eV": 4.94, "growth_for_these_energies": {"favours_the_defect": "most", "chemical_potentials_from_elements_at_0_K_eV": {"K": 0.0, "Al": -2.23}, "in_equilibrium_with": ["the phases into which the crystal would decompose, in its place", "elemental K", "N₂ gas at 1000 K and 1 bar", "solid AlN from the Materials Project"]}, "unpaired_electrons": {"-1": 1, "-2": 0}, "capture_of_a_carrier": {"charge_before": -1, "captures": "electron", "zero_phonon_line_eV": 2.69, "relaxation_energy_eV": 0.79, "mean_phonon_energy_meV": 81, "huang_rhys_factor": 9.8, "classical_barrier_to_nonradiative_capture_eV": 1.14, "emission_peak_if_radiative_eV": 1.9, "emission_width_at_300_K_eV": 0.62}}, "bader_charges": {"method": "Bader's partition of r²SCAN's density in our DFT code, on VASP's structures and spins, in units of e. They are usually much smaller than formal charges.", "by_the_cell's_charge": {"+4": {"guest": 0.76, "atom_that_it_replaces": 2.5, "nearest_neighbours": [{"element": "Al", "count": 2, "mean_charge": 2.49, "in_the_perfect_crystal": 2.5}, {"element": "B", "count": 1, "mean_charge": 2.24, "in_the_perfect_crystal": 2.16}, {"element": "N", "count": 6, "mean_charge": -1.8, "in_the_perfect_crystal": -2.47}]}, "+3": {"guest": 0.75, "atom_that_it_replaces": 2.5, "nearest_neighbours": [{"element": "Al", "count": 2, "mean_charge": 2.48, "in_the_perfect_crystal": 2.5}, {"element": "B", "count": 1, "mean_charge": 2.23, "in_the_perfect_crystal": 2.16}, {"element": "N", "count": 8, "mean_charge": -1.94, "in_the_perfect_crystal": -2.46}]}, "−2": {"guest": 0.69, "atom_that_it_replaces": 2.5, "nearest_neighbours": [{"element": "N", "count": 4, "mean_charge": -2.4, "in_the_perfect_crystal": -2.45}]}}}, "second_code": {"method": "Our DFT code repeated the stable states in r²SCAN as single points on VASP's structures and spins, with its own PAW files and its own energies of the elements. It then searched each for a lower electronic state, with the spin free and the atoms held. The structures, the band edges, any change in a larger supercell and any hydrogen-like estimate are taken from the first calculation, so those aren't checked. For a localised carrier only the closed shell at its structure was repeated, since its energy is taken from that.", "levels_above_valence_band": {"(−1/−2)": {"VASP_eV": 2.39, "dft_eV": 2.36, "difference_as_percent_of_the_gap": -0.7}}, "formation_energy_from_the_elements_in_mid_gap": {"VASP_eV": 7.24, "dft_eV": 7.16, "difference_as_percent": -1.1}, "search_by_charge": {"+4": "It found no state more than 0.05 eV lower.", "+3": "It found no state more than 0.05 eV lower.", "−2": "It found no state more than 0.05 eV lower."}}}, "HSE06": {"method": {"name": "HSE06 supercell at one k-point, with the atoms relaxed from where r²SCAN left them after a search in PBEsol, and from its own state with a further hole, and corrected for its size, with r²SCAN's changes of energy in a larger supercell of 240 atoms", "program": "Our DFT code, after the semilocal runs in VASP 6.6.1, with our own scripts for the search, the relaxations and the size correction", "known_error": "As it's run here, against 18 measured levels of s and p elements on a site (13 in Si or Ge), this method was 0.08 eV off on average, or 9% of the gap (36% at worst), and mostly too high, where guessing mid-gap is 32% off. That passed our mark. The tests of the method as it's run here weren't blind: the calculation, and our rules for which values count, were refined after results on those cases had been seen, though nothing was fitted to them. It usually binds a localised hole less deeply than the study in r²SCAN does."}, "values": {"host_band_gap_eV": 5.04, "stable_charges": null, "transition_levels": [{"charges": "+4/+2", "above_valence_band_eV": null, "below_conduction_band_eV": null}, {"charges": "+2/-1", "above_valence_band_eV": null, "below_conduction_band_eV": null}, {"charges": "-1/-2", "above_valence_band_eV": 1.96, "below_conduction_band_eV": 3.09}], "capture_of_a_carrier": {"charge_before": -1, "captures": "electron", "zero_phonon_line_eV": 3.09, "relaxation_energy_eV": 0.87, "mean_phonon_energy_meV": 80, "huang_rhys_factor": 10.9, "classical_barrier_to_nonradiative_capture_eV": 1.41, "emission_peak_if_radiative_eV": 2.22, "emission_width_at_300_K_eV": 0.65}}}, "DD-RSH-CAM": {"method": {"name": "DD-RSH-CAM supercell at one k-point, with the atoms relaxed from where r²SCAN left them after a search in PBEsol, and corrected for its size, with r²SCAN's changes of energy in a larger supercell of 240 atoms", "program": "Our DFT code, after the semilocal runs in VASP 6.6.1, with our own scripts for the search, the relaxations and the size correction", "known_error": "As it's run here, against 16 measured levels of s and p elements on a site (13 in Si or Ge), this method was 0.10 eV off on average, or 10% of the gap (42% at worst), and mostly too high, where guessing mid-gap is 31% off. That passed our mark. It gave no value for 2 more. The tests of the method as it's run here weren't blind: the calculation, and our rules for which values count, were refined after results on those cases had been seen, though nothing was fitted to them. Localised holes have come out over 1 eV too deep, which for Li in MgO is over 150% of the measured depth."}, "values": {"host_band_gap_eV": 5.89, "stable_charges": [4, 2, -1, -2], "further_charges_may_be_stable": true, "transition_levels": [{"charges": "+4/+2", "above_valence_band_eV": 1.76, "below_conduction_band_eV": 4.14}, {"charges": "+2/-1", "above_valence_band_eV": 2.0, "below_conduction_band_eV": 3.89}, {"charges": "-1/-2", "above_valence_band_eV": 2.64, "below_conduction_band_eV": 3.26}], "capture_of_a_carrier": {"charge_before": -1, "captures": "electron", "zero_phonon_line_eV": 3.26, "relaxation_energy_eV": 0.93, "mean_phonon_energy_meV": 80, "huang_rhys_factor": 11.7, "classical_barrier_to_nonradiative_capture_eV": 1.45, "emission_peak_if_radiative_eV": 2.32, "emission_width_at_300_K_eV": 0.67}}}}, "formation_energy_from_the_elements_in_mid_gap": {"about": "The guest comes from its element at 0 K, and any atom that it replaces returns to its own, so no compound limits their chemical potentials. The Fermi level is in the middle of HSE06's gap, and each method has its own lowest charge there. The elements have r²SCAN's structures and magnetic orders in each method, but for weak moments and moves worth under 0.05 eV, and any change that r²SCAN found in a larger supercell is added in each, unless the notes on HSE06 say otherwise. Unless it's noted otherwise, the r²SCAN and rev-vdW-DF2 values are VASP's, shifted by our DFT code's difference from it on single points in r²SCAN. The HSE06 value comes from the same code and supercells as its levels, with no dispersion forces. The rev-vdW-DF2 value comes from single points in VASP on r²SCAN's structures and spins, at each charge within 0.5 eV of the lowest in r²SCAN. HSE06's and rev-vdW-DF2's formation energies haven't been checked against measurements.", "r²SCAN": {"program": "VASP, shifted towards our DFT code", "charge": -2, "energy_eV": 7.16}, "HSE06": {"no_value": "It isn't settled in this method."}, "rev-vdW-DF2": {"program": "VASP, shifted towards our DFT code", "charge": -2, "energy_eV": 7.04}, "agreement": {"on_the_sign": "they agree", "spread_eV": 0.12, "spread_as_percent_of_the_mean_size": 2}}, "explaining_quantities": {"about": "These are for the first supercell, and the charges that came out stable, except those whose energy is only an estimate. Each functional relaxes from the last one's structure, and stops once it's predicted to gain under 8 meV more (16 in r²SCAN, after its first step), so distances may be a few hundredths of an Å off its own minimum, or still the last one's. One k-point can split bonds that should be equal, by as much as 6% for a soft centre in a narrow gap, and so a splitting of that size doesn't show a real distortion. A guest's move off its site may be false too. Orbitals are Kohn–Sham ones at the supercell's one k-point, which misses the band edges, and count from that functional's own valence-band top with no correction for the cell's charge, so they aren't transition levels. The nearest atoms needn't all be bonded.", "host_band_edges_on_r²SCAN's_structure_with_the_mean_potentials_aligned": {"r²SCAN": {"valence_band_top_eV": 0.0, "conduction_band_bottom_eV": 4.35}, "HSE06": {"valence_band_top_eV": -0.65, "conduction_band_bottom_eV": 4.43}}, "host_static_permittivity_in_r²SCAN_principal_values": [8.9, 9.5, 9.6], "r²SCAN": {"moments_and_shares": "within VASP's atomic spheres", "nearest_atoms_of_the_replaced_atom_Å": {"N": [1.85, 1.88, 1.93, 1.93]}, "by_charge": {"+4": {"is_settled": false, "nearest_atoms_Å": {"N": [2.43, 2.69, 2.77, 2.8, 2.93, 3.01], "B": [2.52], "Al": [2.78, 2.85]}, "guest_off_its_site_Å": 1.83, "largest_move_of_a_host_atom_Å": 2.97, "the_cell's_moment_μB": 2, "moment_on_the_guest_μB": 0.01, "highest_filled_orbital": {"eV": 1.38, "percent_on_the_guest": 3}, "lowest_empty_orbital": {"eV": 2.92, "percent_on_the_guest": 0}}, "+3": {"is_settled": false, "nearest_atoms_Å": {"N": [2.52, 2.59, 2.66, 2.73, 2.77, 2.87, 2.96, 3.0], "B": [2.54], "Al": [2.89, 2.9, 3.16]}, "guest_off_its_site_Å": 1.57, "largest_move_of_a_host_atom_Å": 2.97, "the_cell's_moment_μB": 1, "moment_on_the_guest_μB": 0.01, "highest_filled_orbital": {"eV": 1.97, "percent_on_the_guest": 2}, "lowest_empty_orbital": {"eV": 3.63, "percent_on_the_guest": 5}}, "-1": {"is_settled": false, "nearest_atoms_Å": {"N": [2.28, 2.34, 2.42, 2.48]}, "guest_off_its_site_Å": 0.36, "largest_move_of_a_host_atom_Å": 0.59, "percent_of_the_trapped_carrier_on_the_guest": 15}, "-2": {"is_settled": false, "nearest_atoms_Å": {"N": [2.34, 2.34, 2.41, 2.46]}, "guest_off_its_site_Å": 0.3, "largest_move_of_a_host_atom_Å": 0.62, "the_cell's_moment_μB": 0, "highest_filled_orbital": {"eV": 0.97, "percent_on_the_guest": 10}, "lowest_empty_orbital": {"eV": 4.93, "percent_on_the_guest": 6}}}}, "HSE06": {"moments_and_shares": "Hirshfeld's and Voronoi's, in our DFT code", "nearest_atoms_of_the_replaced_atom_Å": {"N": [1.85, 1.88, 1.93, 1.93]}, "by_charge": {"+4": {"is_settled": false, "nearest_atoms_Å": {"N": [2.43, 2.68, 2.77, 2.78, 2.8, 2.93, 2.99], "B": [2.52], "Al": [2.78, 2.87]}, "guest_off_its_site_Å": 1.84, "largest_move_of_a_host_atom_Å": 2.96, "the_cell's_moment_μB": 2, "moment_on_the_guest_μB": 0.03, "highest_filled_orbital": {"eV": 1.36, "percent_on_the_guest": 2}, "lowest_empty_orbital": {"eV": 3.84, "percent_on_the_guest": 0}}, "+2": {"is_settled": false, "nearest_atoms_Å": {"N": [2.24, 2.31, 2.43, 2.63, 2.69, 2.74], "Al": [2.62, 2.69], "B": [2.62]}, "guest_off_its_site_Å": 0.98, "largest_move_of_a_host_atom_Å": 1.51, "the_cell's_moment_μB": 0, "highest_filled_orbital": {"eV": 0.67, "percent_on_the_guest": 5}, "lowest_empty_orbital": {"eV": 2.83, "percent_on_the_guest": 4}}, "-1": {"is_settled": false, "nearest_atoms_Å": {"N": [2.29, 2.34, 2.43, 2.49]}, "guest_off_its_site_Å": 0.37, "largest_move_of_a_host_atom_Å": 0.6, "the_cell's_moment_μB": 1, "moment_on_the_guest_μB": 0.06, "highest_filled_orbital": {"eV": 0.53, "percent_on_the_guest": 2}, "lowest_empty_orbital": {"eV": 2.28, "percent_on_the_guest": 6}}, "-2": {"is_settled": false, "nearest_atoms_Å": {"N": [2.34, 2.35, 2.42, 2.46]}, "guest_off_its_site_Å": 0.3, "largest_move_of_a_host_atom_Å": 0.62, "the_cell's_moment_μB": 0, "highest_filled_orbital": {"eV": 0.88, "percent_on_the_guest": 5}, "lowest_empty_orbital": {"eV": 5.65, "percent_on_the_guest": 3}}}}, "DD-RSH-CAM": {"moments_and_shares": "Hirshfeld's and Voronoi's, in our DFT code", "nearest_atoms_of_the_replaced_atom_Å": {"N": [1.85, 1.88, 1.93, 1.93]}, "by_charge": {"+4": {"nearest_atoms_Å": {"N": [2.43, 2.67, 2.77, 2.78, 2.8, 2.95, 2.99], "B": [2.52], "Al": [2.78, 2.89]}, "guest_off_its_site_Å": 1.84, "largest_move_of_a_host_atom_Å": 2.96, "the_cell's_moment_μB": 2, "moment_on_the_guest_μB": 0.02, "highest_filled_orbital": {"eV": 1.25, "percent_on_the_guest": 2}, "lowest_empty_orbital": {"eV": 4.98, "percent_on_the_guest": 1}}, "+2": {"nearest_atoms_Å": {"N": [2.22, 2.31, 2.44, 2.63, 2.69, 2.74], "B": [2.62], "Al": [2.62, 2.69]}, "guest_off_its_site_Å": 0.98, "largest_move_of_a_host_atom_Å": 1.5, "the_cell's_moment_μB": 0, "highest_filled_orbital": {"eV": 0.66, "percent_on_the_guest": 5}, "lowest_empty_orbital": {"eV": 3.99, "percent_on_the_guest": 4}}, "-1": {"nearest_atoms_Å": {"N": [2.28, 2.35, 2.44, 2.49]}, "guest_off_its_site_Å": 0.36, "largest_move_of_a_host_atom_Å": 0.61, "the_cell's_moment_μB": 1, "moment_on_the_guest_μB": 0.06, "highest_filled_orbital": {"eV": 0.58, "percent_on_the_guest": 1}, "lowest_empty_orbital": {"eV": 3.59, "percent_on_the_guest": 7}}, "-2": {"nearest_atoms_Å": {"N": [2.34, 2.35, 2.42, 2.46]}, "guest_off_its_site_Å": 0.3, "largest_move_of_a_host_atom_Å": 0.63, "the_cell's_moment_μB": 0, "highest_filled_orbital": {"eV": 0.88, "percent_on_the_guest": 5}, "lowest_empty_orbital": {"eV": 6.58, "percent_on_the_guest": 3}}}}}, "structure": {"host": {"relaxed_in": "r²SCAN", "relaxed_by": "our DFT code", "cell": {"a": 9.766, "b": 6.092, "c": 7.183, "beta": 132.7}, "sites": [["Al", "2a", 0, 0, 0], ["Al", "2a", 0.0951, 0, 0.6771], ["Al", "2a", 0.5158, 0, 0.004], ["Al", "4b", 0.2637, 0.2519, 0.5113], ["Al", "4b", 0.3422, 0.2447, 0.1726], ["B", "2a", 0.5887, 0, 0.6741], ["N", "2a", 0.3234, 0, 0.0039], ["N", "2a", 0.4203, 0, 0.671], ["N", "2a", 0.7938, 0, 0.9766], ["N", "2a", 0.9055, 0, 0.6749], ["N", "4b", 0.0727, 0.2707, 0.5221], ["N", "4b", 0.1504, 0.2458, 0.1743]], "starting_structure": "an ordered model of a disordered alloy, made by putting other elements into a structure from the Materials Project or the Crystallography Open Database and relaxing it with the learned potential PET-OMat"}, "defect_in_r²SCAN": {"supercell_vectors_Å": [[9.766, 0.0, 0.005], [4.883, -9.137, 0.003], [-0.018, 0.0, -10.558]], "the_16_nearest_atoms_from_the_guest_by_charge_Å": {"+4, not settled": [["N", -1.16, 0.37, -2.1], ["B", -1.07, -1.86, 1.33], ["N", -0.47, 1.53, -2.16], ["N", 2.28, 0.16, -1.57], ["Al", 2.76, 0.23, 0.19], ["N", -0.33, -2.76, 0.32], ["N", 2.26, -1.33, 1.04], ["Al", -1.1, 2.27, 1.33], ["N", -0.12, -1.48, -2.52], ["N", -0.39, -1.43, 2.61], ["N", -2.48, -1.44, 1.05], ["N", -2.55, 0.25, -1.7], ["N", -0.23, 1.68, 2.76], ["N", 2.45, 1.8, 1.1], ["Al", -3.24, 0.11, 0.13], ["Al", 1.49, 1.6, -2.43]], "+3, not settled": [["N", -0.33, 1.66, -1.88], ["B", -0.94, -1.75, 1.58], ["N", -1.18, 0.61, -2.23], ["N", 0.06, -1.44, -2.23], ["N", -0.21, -2.66, 0.58], ["N", 2.4, 0.27, -1.35], ["N", -2.45, 0.33, -1.45], ["Al", 2.84, 0.35, 0.42], ["Al", -0.94, 2.29, 1.51], ["N", 2.37, -1.21, 1.28], ["N", -2.36, -1.32, 1.3], ["Al", -3.13, 0.23, 0.36], ["N", -0.27, -1.32, 2.87], ["Al", 1.84, -1.3, -2.24], ["Al", -0.75, -2.77, -1.38], ["Al", 1.58, 1.7, -2.19]], "-1, not settled": [["N", 0.94, -1.6, -1.32], ["N", 0.75, 0.28, 2.2], ["N", -2.4, 0.29, -0.11], ["N", 0.58, 2.0, -1.35], ["Al", 0.11, -2.86, -0.24], ["B", -0.03, -0.74, 2.87], ["B", -0.09, 1.56, -2.55], ["Al", -2.54, -1.21, -1.1], ["Al", -2.48, 0.4, 1.69], ["N", 3.03, 0.35, -0.13], ["Al", 2.57, 0.32, 1.7], ["Al", 0.05, -1.28, -2.87], ["N", -1.54, -1.07, 2.54], ["N", -1.76, -2.65, -0.19], ["Al", -2.42, 1.86, -1.03], ["Al", 2.78, -1.23, -1.08]], "-2, not settled": [["N", 0.82, 0.13, 2.19], ["N", 0.95, -1.67, -1.33], ["N", -2.4, 0.16, -0.17], ["N", 0.63, 1.9, -1.43], ["B", 0.01, -0.89, 2.82], ["Al", -2.46, 0.26, 1.63], ["Al", 0.17, -2.94, -0.33], ["B", -0.05, 1.41, -2.61], ["Al", -2.49, -1.35, -1.15], ["Al", 2.61, 0.18, 1.64], ["N", 3.1, 0.22, -0.18], ["Al", 0.13, 1.81, 2.55], ["N", -1.51, -1.2, 2.49], ["Al", -2.4, 1.73, -1.09], ["Al", 0.11, -1.44, -2.85], ["Al", 2.7, -1.36, -1.12]]}}}, "notes": {"on all the methods": ["Charges from +4 to −2 were calculated, in a supercell of 96 atoms whose images lie 9.8 Å apart. There, at one mean-value k-point, away from Γ, VASP relaxed 218 defect structures with PBEsol, and then, with r²SCAN, the best at each charge that the defect held. A relaxation stops, often at its first step in the second functional, once it is predicted to gain under 4 meV more in the first or 8 meV in the second (16 after its first step), and that gain is counted. One that runs out of steps may have up to 50 meV left. The size correction (after Kumagai and Oba) uses a static permittivity of 8.9 to 9.6 by axis. Of the structures in PBEsol, 64 began from random distortions on the reported site, at charges of +4, +3, +2, +1, 0 and −2, and 15 of these came to no usable end. Where PBEsol left other forms near the best there, the lowest few were relaxed in r²SCAN too. Last, seven in PBEsol began from the best structure of a nearby charge. That stage, with its finds carried to nearby charges, lowered the first supercell's own state by 0.52 eV at −1 and 0.68 eV at −2. Each of three sites of Al had its own search through the charges. The numbers here are for the site Al5, on which the defect costs least in PBEsol at a charge of −2. Of the five sites that Al has, only three were calculated.", "The levels on the other sites are only for information, and are from r²SCAN's energies in the first supercell, counted from HSE06's valence-band top. So a lower state on another site may have been missed.", "Only the nearest neighbours are listed, so longer bonds may be left out.", "An element's sites are numbered in the order in which the structure lists them.", "Every value leaves out spin–orbit coupling, which in r²SCAN hardly changes the host's gap.", "The host was relaxed with its symmetry kept. On a coarser k-mesh that both codes took, VASP's gap with the supercell's PAW files differs from our DFT code's in HSE06 by −0.005 eV (−0.1%), and in DD-RSH-CAM by −0.019 eV (−0.3%).", "DD-RSH-CAM's share of exact exchange comes from the electronic permittivity in r²SCAN, and wasn't made self-consistent. Fitted to the screening in the random-phase approximation on r²SCAN's bands, its inverse range is 1.45 Å⁻¹.", "The search can still miss a lower structure. In 91 settled defects of a random sample, twelve further random starting structures at each charge that they held lowered the least energy at some Fermi level by over 0.1 eV in 11, in r²SCAN's first supercell. The median of those falls was 0.4 eV (17% of the gap), and the largest 1.9 eV. Counting unstable charges too, 27 of 424 states fell by over 0.1 eV. This record's values include no such further random structures.", "To scale any error here, 0.1 eV is 2% of this crystal's gap in HSE06. The tests and other runs of ours that the methods' notes cite mostly used earlier builds of the programs."], "on r²SCAN": ["Aligned by the mean electrostatic potential, HSE06's valence-band top lies 0.65 eV below r²SCAN's, and its conduction-band bottom 0.08 eV above r²SCAN's, whose gap is 4.35 eV with the supercell's settings. Unless it is said below, a deep level stays put while those edges move, so its depth changes by that edge's shift.", "With r²SCAN, VASP also relaxed the states that are stable or nearly so in a larger supercell, of 240 atoms whose images lie 14.4 Å apart, and corrected them likewise. That changed their energies by −0.41 eV at +4, −0.41 eV at +3, +0.20 eV at +1, −0.10 eV at −1, −0.09 eV at −1 with the hole trapped and −0.15 eV at −2. The results include those changes, while the structures and the relaxation that follows a capture are the first cell's. Any other charge takes the change of the nearest one that was repeated without a trapped carrier. Counting from the valence-band top, the first cell alone gave (+4/+1) unsettled at 1.27 eV; (+1/−1) unsettled at 1.29 eV; (−1/−2) at 2.45 eV. Not all of that is settled. A still larger cell might move the formation energy by up to as much again, either way.", "At the level (−1/−2) the hole is localised on a single N (one with 3 Al and 1 K neighbours). Its energy is taken from the orbital that it empties, in the distorted cell with that orbital filled, since r²SCAN would spread it out, and moves with the valence-band top from r²SCAN to HSE06.", "At a charge of −2, it has 4 N at 2.34 to 2.46 Å, where Al had 4 N at 1.85 to 1.93 Å, and lies 0.3 Å off the site. At a charge of +3, with one unpaired electron and 63% of the atoms' spin on one N, it has 8 N at 2.52 to 3.00 Å, 1 B at 2.54 Å and 2 Al at 2.90 Å, where Al had 4 N at 1.85 to 1.93 Å and 2 Al at 3.05 to 3.08 Å, and lies 1.6 Å off the site, and one N atom has moved 3.0 Å off its site, and two N have formed a bond of 1.40 Å. At a charge of +4, with two unpaired electrons and 71% of the atoms' spin on two N, it has 6 N at 2.43 to 2.93 Å, 1 B at 2.52 Å and 2 Al at 2.78 to 2.85 Å, where Al had 4 N at 1.85 to 1.93 Å (of which 1 N is now 3.08 Å away), and lies 1.8 Å off the site, and one N atom has moved 3.0 Å off its site, and two N have formed a bond of 1.35 Å. At a charge of −1 the defect has the localised hole. 64% of its orbital is on one N, with 15% on one K nearby. The N's 3 bonds to Al, of 1.76 to 1.79 Å, lengthen by between 0.06 and 0.10 Å, and its bond to K, of 2.34 Å, shortens by 0.06 Å.", "These energies put the crystal 135 meV per atom above its competing phases of other formulas, so it is taken as level with them, which narrows the chemical potentials' range or fixes them.", "At a charge of −1 the defect can capture an electron from the conduction-band bottom, which frees 2.69 eV. The atoms then move, by 1.5 amu^½ Å in mass-weighted distance, and give 0.79 eV to phonons, so the emission peaks at 1.90 eV. Of that relaxation, 0.23 eV is the correction for the cell's size, mostly for the ions' polarisation beyond it. The motion and its forces are only those within the cell. By the forces that set off that motion, the phonons' mean energy is 81 meV, and so the Huang–Rhys factor is 9.8. That makes the band 0.60 eV wide at half its height in the cold, and 0.62 eV at 300 K. The two states' parabolas cross 1.1 eV up, which is the classical barrier to capture without light. Any error in HSE06's gap passes into these energies. Stiff modes rule the phonons' mean energy, so the Huang–Rhys factor is a lower bound. The electron is taken from its band's edge, though by this method it first traps itself in this crystal, by perhaps 0.32 eV, which would lower the zero-phonon line by as much. In our tests of an earlier version of this method in GaN, emission peaks were 0.15 to 0.9 eV too low, or 4 to 26% of its gap.", "These further numbers aren't settled. States at a charge of +2 and 0 aren't counted, since this method can't put a further, loosely held hole on the same footing as the trapped first one. If they are counted, then by r²SCAN's own states, at +4, +3, +2, +1, 0, −1 and −2, without the trapped one, the metastable (0/−1) lies 1.27 eV above the valence-band top, the metastable (+3/+2) lies 1.31 eV above the valence-band top, (+4/+2) lies 1.32 eV above the valence-band top and (+2/−1) lies 1.43 eV above the valence-band top.", "Whether a charge more positive than 0 is stable isn't known, since that turns on an energy that this method can't give.", "These numbers aren't settled, and are only for information. The charges that came out stable are +4, +3, −1 and −2. With the Fermi level at the valence-band top, the formation energy came out at 0.92 eV at a charge of +4, 2.24 eV at +3, 5.33 eV at +1 and 7.50 eV or less at 0. A bound isn't a run's energy, but that of the next charge with a weakly bound carrier added. Counted from the valence-band top, the runs put the level (+4/+3) at 1.33 eV and the level (+3/−1) at 1.35 eV.", "N₂ is taken as no richer than at 1000 K and 1 bar, and all else is at 0 K. With the Fermi level less than 0.07 eV below the conduction-band bottom its energy is below zero, so it would form until it had pushed the Fermi level back. No growth is in equilibrium with so unstable a crystal. ", "The supercell's shape and volume were held, and the strain around this K reaches its images, so the formation energies may be too high or too low.", "HSE06 often makes so wide a gap too narrow, by a few tenths of an eV or, in the widest, by over 2 eV, so levels may lie further from one edge or both than is given, and one just inside the true gap may be missed. The edges' error also passes into the formation energies of charged states, and of those with a shallow or localised carrier.", "The chemical potentials rest on energies at 0 K in r²SCAN, by our DFT code, of the elements, the host and any competing phases, each relaxed within its symmetry and searched for lower magnetic states in small cells. Those phases were picked from lists of known and predicted crystals by earlier calculations and learned potentials' estimates, so one may have been missed. Unmeasured cells that seem to be only the host with a little of the guest weren't counted."], "on HSE06": ["Our DFT code then relaxed the perfect cell and ten of the defect's structures in HSE06, on the same lattice. The perfect cell's atoms moved by up to 0.01 Å, which gained 0.01 eV, and the defect's structures were given the same moves beforehand. The valence-band top and the gap of 5.04 eV are HSE06's by our DFT code for the crystal's own cell, whose atoms were relaxed likewise, but on a k-mesh and with its symmetry kept. That narrowed the gap by 0.04 eV.", "At each structure's end our DFT code searched for a lower electronic state, with the net spin free. The atoms were held in that search, so it can miss a state that is lower only once they have moved. For the states that count it found none more than 0.03 eV lower.", "At a charge of 0 the defect was also relaxed from this hybrid's state at a charge of −1, with a further hole put on another N nearby, which gave no clearly lower state with that hole trapped.", "With r²SCAN, VASP also relaxed the states that are stable or nearly so in a larger supercell, of 240 atoms whose images lie 14.4 Å apart, and corrected them likewise. That changed their energies by −0.41 eV at +4, −0.41 eV at +3, +0.20 eV at +1, −0.09 eV at −1 and −0.15 eV at −2. HSE06 wasn't run in that cell, and its energies at those charges are given the same changes. Any other charge takes the change of the nearest one that was repeated without a trapped carrier. Where its own hole is spread and not trapped, that state takes the change of the one without it.", "As the Fermi level rises through the gap, the defect's charge seems to go from +4 to +2, then −1, then −2. (+4/+2) isn't settled, and came out 1.19 eV above the valence-band top and 3.86 eV below the conduction-band bottom. It takes more than one electron at once, but there the charge +3 lies 0.03 eV higher, so near that a negative U isn't shown. (+2/−1) isn't settled: at a charge of 0, a further hole may well be held like the one before it, but this method can't show by how much. Whatever that state's energy, the charges +1 and −1 cross 1.34 eV above the valence-band top and 3.71 eV below the conduction-band bottom, so the acceptor level is at least that deep. The charge of +2 may not be stable at all, since the state at a charge of 0 may lie lower. (−1/−2) lies 1.96 eV above the valence-band top and 3.09 eV below the conduction-band bottom.", "Counting from the valence-band top, the study from r²SCAN's energies, in HSE06's gap of 5.08 eV on r²SCAN's structure, has (+4/+3) at 1.33 eV; (+3/−1) unsettled at 1.35 eV; (−1/−2) at 2.39 eV. That study's energy at a charge of −1 isn't plain r²SCAN's, whose self-interaction tends to spread a carrier. The trapped hole's energy is taken from its orbital, as calculated in the same structure without that carrier. Not all of that study's levels are settled.", "At a charge of −2, it has 4 N at 2.34 to 2.46 Å, where Al had 4 N at 1.85 to 1.93 Å, and lies 0.3 Å off the site. At a charge of −1, with one unpaired electron and 67% of the atoms' spin on one N, it has 4 N at 2.29 to 2.49 Å, where Al had 4 N at 1.85 to 1.93 Å, and lies 0.4 Å off the site. At a charge of +2, it has 5 N at 2.24 to 2.69 Å, 2 Al at 2.62 to 2.69 Å and 1 B at 2.62 Å, where Al had 4 N at 1.85 to 1.93 Å, and lies 1.0 Å off the site, and 2 N atoms have moved 1.3 to 1.5 Å off their sites, and two N have formed a bond of 1.27 Å. At a charge of +4, with two unpaired electrons and 60% of the atoms' spin on two N, it has 6 N at 2.43 to 2.93 Å, 1 B at 2.52 Å and 2 Al at 2.78 to 2.87 Å, where Al had 4 N at 1.85 to 1.93 Å (of which 1 N is now 3.08 Å away), and lies 1.8 Å off the site, and one N atom has moved 3.0 Å off its site, and two N have formed a bond of 1.34 Å.", "The defect's own relaxation in HSE06 gained 0.03 eV at +4, 0.03 eV at +3, 0.04 eV at +2, 0.02 eV at +1, 0.01 eV at −1 and 0.02 eV at −2. With self-interaction taken out, the study in r²SCAN traps a hole 2.39 eV from the valence-band top, at a charge of −1. Methods can differ by half an eV or more on such a carrier, even on one structure.", "At a charge of −1 the defect can capture an electron from the conduction-band bottom, which frees 3.09 eV. The atoms then move, by 1.6 amu^½ Å in mass-weighted distance, and give 0.87 eV to phonons, so the emission peaks at 2.22 eV. Of that relaxation, 0.21 eV is the correction for the cell's size, mostly for the ions' polarisation beyond it. The motion and its forces are only those within the cell. By the forces that set off that motion, the phonons' mean energy is 80 meV, and so the Huang–Rhys factor is 11. That makes the band 0.62 eV wide at half its height in the cold, and 0.65 eV at 300 K. The two states' parabolas cross 1.4 eV up, which is the classical barrier to capture without light. Any error in HSE06's gap passes into these energies. Stiff modes rule the phonons' mean energy, so the Huang–Rhys factor is a lower bound. This hybrid's light, as it's calculated here, wasn't checked against measurement.", "These further numbers aren't settled. A state at a charge of 0 isn't counted, since a carrier is held only weakly or loosely, and a distortion that wasn't calculated might trap it. If it is counted, then by HSE06's own states, at +4, +3, +2, +1, 0, −1 and −2, the metastable (0/−1) lies 1.11 eV above the valence-band top, (+2/−1) lies 1.47 eV above the valence-band top and the uncounted state at a charge of 0 misses being stable by 0.36 eV.", "HSE06 often makes so wide a gap too narrow, by a few tenths of an eV or, in the widest, by over 2 eV, so levels may lie further from one edge or both than is given, and one just inside the true gap may be missed.", "The search can miss holes that are trapped on separate anions, and the hybrid was given a further start for them only where its notes say so, on one choice of atoms. So a state with several holes may lie lower than any here, by some tenths of an eV or more, which would move or add levels on the valence band's side.", "A further hole began with its spin parallel to the others. ", "This K has no valence electron left to give once the defect's charge is −2, so at +2 the further holes are on the host's atoms."], "on DD-RSH-CAM": ["Our DFT code then relaxed the perfect cell and nine of the defect's structures in DD-RSH-CAM, on the same lattice. The perfect cell's atoms hardly moved. The valence-band top and the gap of 5.89 eV are DD-RSH-CAM's by our DFT code for the crystal's own cell, whose atoms were relaxed likewise, but on a k-mesh and with its symmetry kept. That hardly changed the gap. DD-RSH-CAM's share of exact exchange falls from 100% at short range to 23% at long range, which is the inverse of the crystal's electronic permittivity, and is half way between at 0.3 Å.", "At each structure's end our DFT code searched for a lower electronic state, with the net spin free. The atoms were held in that search, so it can miss a state that is lower only once they have moved. For the states that count it found none more than 0.03 eV lower.", "With r²SCAN, VASP also relaxed the states that are stable or nearly so in a larger supercell, of 240 atoms whose images lie 14.4 Å apart, and corrected them likewise. That changed their energies by −0.41 eV at +4, −0.41 eV at +3, +0.20 eV at +1, −0.09 eV at −1 and −0.15 eV at −2. DD-RSH-CAM wasn't run in that cell, and its energies at those charges are given the same changes. Any other charge takes the change of the nearest one that was repeated without a trapped carrier. Where its own hole is spread and not trapped, that state takes the change of the one without it.", "As the Fermi level rises through the gap, the defect's charge goes from +4 to +2, then −1, then −2. (+4/+2) lies 1.76 eV above the valence-band top and 4.14 eV below the conduction-band bottom. It takes more than one electron at once, but there the charge +3 lies 0.06 eV higher, so near that a negative U isn't shown. (+2/−1) lies 2.00 eV above the valence-band top and 3.89 eV below the conduction-band bottom. It takes more than one electron at once (negative U), and there the charge +1 lies 0.27 eV higher and 0 lies 0.39 eV higher. (−1/−2) lies 2.64 eV above the valence-band top and 3.26 eV below the conduction-band bottom.", "Counting from the valence-band top, the study from r²SCAN's energies, in HSE06's gap of 5.1 eV, has (+4/+3) at 1.33 eV; (+3/−1) unsettled at 1.35 eV; (−1/−2) at 2.39 eV. That puts (+4/+3) 3.76 eV and (−1/−2) 2.69 eV below HSE06's conduction-band bottom. That study's energy at a charge of −1 isn't plain r²SCAN's, whose self-interaction tends to spread a carrier. The trapped hole's energy is taken from its orbital, as calculated in the same structure without that carrier. Not all of that study's levels are settled.", "At a charge of −2, it has 4 N at 2.34 to 2.46 Å, where Al had 4 N at 1.85 to 1.93 Å, and lies 0.3 Å off the site. At a charge of −1, with one unpaired electron and 70% of the atoms' spin on one N, it has 4 N at 2.28 to 2.49 Å, where Al had 4 N at 1.85 to 1.93 Å, and lies 0.4 Å off the site. At a charge of +2, it has 5 N at 2.22 to 2.69 Å, 2 Al at 2.62 to 2.69 Å and 1 B at 2.62 Å, where Al had 4 N at 1.85 to 1.93 Å, and lies 1.0 Å off the site, and 2 N atoms have moved 1.3 to 1.5 Å off their sites, and two N have formed a bond of 1.25 Å. At a charge of +4, with two unpaired electrons and 63% of the atoms' spin on two N, it has 6 N at 2.43 to 2.95 Å, 1 B at 2.52 Å and 2 Al at 2.78 to 2.89 Å, where Al had 4 N at 1.85 to 1.93 Å (of which 1 N is now 3.09 Å away), and lies 1.8 Å off the site, and one N atom has moved 3.0 Å off its site, and two N have formed a bond of 1.34 Å.", "The defect's own relaxation in DD-RSH-CAM gained 0.04 eV at +4, 0.06 eV at +3, 0.07 eV at +2, 0.03 eV at +1, 0.02 eV at 0, 0.03 eV at −1 and 0.03 eV at −2. With self-interaction taken out, the study in r²SCAN traps a hole 2.39 eV from the valence-band top, at a charge of −1. Methods can differ by half an eV or more on such a carrier, even on one structure.", "At a charge of −1 the defect can capture an electron from the conduction-band bottom, which frees 3.26 eV. The atoms then move, by 1.6 amu^½ Å in mass-weighted distance, and give 0.93 eV to phonons, so the emission peaks at 2.32 eV. Of that relaxation, 0.21 eV is the correction for the cell's size, mostly for the ions' polarisation beyond it. The motion and its forces are only those within the cell. By the forces that set off that motion, the phonons' mean energy is 80 meV, and so the Huang–Rhys factor is 12. That makes the band 0.64 eV wide at half its height in the cold, and 0.67 eV at 300 K. The two states' parabolas cross 1.4 eV up, which is the classical barrier to capture without light. Any error in DD-RSH-CAM's gap passes into these energies. Stiff modes rule the phonons' mean energy, so the Huang–Rhys factor is a lower bound. This hybrid's light, as it's calculated here, wasn't checked against measurement.", "The search can miss holes that are trapped on separate anions, and the hybrid was given a further start for them only where its notes say so, on one choice of atoms. So a state with several holes may lie lower than any here, by some tenths of an eV or more, which would move or add levels on the valence band's side.", "This K has no valence electron left to give once the defect's charge is −2, so at +2 the further holes are on the host's atoms."]}, "run_times": ["HSE06 single point, with a search for lower states, in our DFT code, 2 runs (96 atoms): 89 to 156 s each on 8 vCPUs (AMD EPYC).", "HSE06 relaxation, with a search for lower states, in our DFT code, 11 runs (96 atoms): 151 to 1,215 s each on 8 vCPUs (AMD EPYC, Intel Xeon).", "HSE06 band edges of the host in our DFT code (16 atoms): 18 s on 16 vCPUs (AMD EPYC).", "HSE06 relaxation of the host's own cell in our DFT code (16 atoms): 50 s on 8 vCPUs (AMD EPYC).", "HSE06 band edges of the host in our DFT code (16 atoms): 128 s on 8 vCPUs (Intel Xeon).", "DD-RSH-CAM single point, with a search for lower states, in our DFT code, 2 runs (96 atoms): 243 to 340 s each on 8 vCPUs (AMD EPYC, Intel Xeon).", "DD-RSH-CAM relaxation, with a search for lower states, in our DFT code, 10 runs (96 atoms): 151 to 2,399 s each on 8 vCPUs (AMD EPYC, Intel Xeon).", "DD-RSH-CAM band edges of the host in our DFT code (16 atoms): 27 s on 16 vCPUs (AMD EPYC).", "DD-RSH-CAM relaxation of the host's own cell in our DFT code (16 atoms): 93 s on 8 vCPUs (AMD EPYC).", "DD-RSH-CAM band edges of the host in our DFT code (16 atoms): 83 s on 8 vCPUs (AMD EPYC).", "HSE06 single point of a reference in our DFT code, 2 runs (1 atoms): 12 to 30 s each on 8 vCPUs (AMD EPYC).", "r²SCAN single point, with a search for lower states, in our DFT code, 5 runs (96 atoms): 30 to 143 s each on 8 vCPUs (AMD EPYC, Intel Xeon).", "r²SCAN single point of a reference in our DFT code, 2 runs (1 atoms): 3 to 5 s each on 8 vCPUs (AMD EPYC)."]}